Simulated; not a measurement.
{"formula": "Rh2Al8Ge", "space_group": "C2/m", "property": "orbital make-up of the electronic states", "method": {"name": "r²SCAN, with Löwdin's projections of the states", "program": "our DFT code", "known_error": "In our tests on 61 crystals, our DFT code and VASP agreed within 0.05 eV on a centre and 1 point on a share nine times in ten, but another choice of orbitals often changes a share by 10 to 60% of itself, and typically moves a centre by 0.1 eV, or by 0.3 for an early metal's d and 0.7 for a metal's p."}, "notes": ["Our DFT code projects the states on free atoms' orbitals, made orthogonal by Löwdin's method, and our own script averages over energy, so counts and shares are approximate.", "A shell's centre is the mean energy of the middle 80% of its filled states, over all its element's atoms, and its marks are the means around their 10% and 90% points. Its count includes its share of the bonds, so a formally empty shell has one too.", "Energies are from the Fermi level, and states are counted down to −12 eV, or −17 for Al 3p, Ge 4s and Ge 4p. A shell may have gaps between its marks, so its centre is a mean and needn't be a level. Weight in a distant band can pull a mark far out, and the centre too.", "Densities of states are of both spins, and are converged to about 5%, except beside narrow peaks and in dips. Those at the Fermi level are averaged over about 0.1 eV, so beside a steep edge they take in its tail.", "The rest of the states lies in shells that aren't named, such as most elements' outer s, or in no orbital, as between the atoms. Most metals' empty p shells aren't projected on, so their neighbours' counts and shares take in part of that weight."], "structure": {"cell": {"a": 6.954, "b": 14.092, "c": 4.721, "beta": 132.53}, "sites": [["Rh", "4g", 0, 0.3431, 0], ["Al", "4h", 0, 0.1041, 0.5], ["Al", "4i", 0.4455, 0, 0.6963], ["Al", "8j", 0.2468, 0.3145, 0.75], ["Ge", "2a", 0, 0, 0]], "relaxed_in": "r²SCAN", "starting_structure": "a calculated one from the Alexandria database"}, "values": {"filled_shells": {"Rh 4d": {"electrons_per_atom": 8.5, "centre_eV": -3.46, "lower_mark_eV": -5.3, "upper_mark_eV": -2.0}, "Al 3p": {"electrons_per_atom": 2.0, "centre_eV": -4.36, "lower_mark_eV": -9.1, "upper_mark_eV": -1.0}, "Ge 4s": {"electrons_per_atom": 1.3, "centre_eV": -8.48, "lower_mark_eV": -11.8, "upper_mark_eV": -3.2}, "Ge 4p": {"electrons_per_atom": 2.8, "centre_eV": -4.2, "lower_mark_eV": -8.5, "upper_mark_eV": -1.1}}, "states_at_the_fermi_level_per_eV_per_atom": 0.25, "mean_states_per_eV_per_atom_in_ranges_from_the_fermi_level": {"−1.5 to 0 eV": 0.3, "−0.3 to 0 eV": 0.25, "0 to 0.3 eV": 0.26, "0 to 1.5 eV": 0.26}, "shares_at_the_fermi_level_percent": {"Al 3p": 54, "Rh 4d": 17, "Ge 4p": 8, "Ge 4s": 3, "the rest": 18}, "states_at_the_fermi_level_per_eV_per_atom_of_its_element": {"Rh 4d": 0.23, "Al 3p": 0.19, "Ge 4s": 0.097, "Ge 4p": 0.23}}, "ground_state": {"method": "r²SCAN", "program": "our DFT code", "energy_above_hull_meV_per_atom": 80, "magnetic_order": "none"}, "notes_on_the_results": {"notes": ["Within 1.5 eV of the Fermi level the density of states, per eV and atom and averaged over about 0.1 eV, is highest (0.45) at the upper end of that range. Within 1.5 eV of the Fermi level it is lowest (0.18) at +0.60 eV."]}, "run_times": {"this_property": ["Our DFT code, r²SCAN single point with density of states (11 atoms, 8×8×8 k-mesh, 15×15×15 k-mesh for the density of states): 41 s on 16 vCPUs (AMD EPYC)."]}}